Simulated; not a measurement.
{"formula": "Ba2FeTeO6", "space_group": "C2/m", "property": "phonon spectrum", "method": {"name": "harmonic phonons by finite displacements in r²SCAN+U", "program": "Our DFT code for the forces and phonopy 4.13 for the interpolation, with our own scripts for the force constants and sums", "known_error": "In our tests of r²SCAN, 11 of 136 crystals with a measured structure had an imaginary mode, and in 7 crystals whose lowest mode was at 20i to 73i cm⁻¹, VASP's lay within 9 cm⁻¹ of it."}, "notes": ["The force constants are from frozen waves at 8 distinct wavevectors, on a superlattice that is at least 11 Å across.", "Its magnetic state has less symmetry than its space group, as has any distortion that comes with it, which can split modes, and where it makes two kinds of one named point, the softer is listed.", "The LO–TO splitting is from Born charges and ε∞ found by perturbation theory in our DFT code with PBEsol+U, on the crystal as relaxed in PBEsol+U, with a U of 3.5 eV on Fe, so the longitudinal modes and the highest frequency are less sure than the rest.", "The optical frequencies at Γ are without the shift of the longitudinal modes.", "The zone's boundary is listed only where a wave doubles the cell.", "The dispersion's lines are in the reciprocal axes of the conventional cell, and run from Γ up to the wave that doubles the primitive cell. A point with * is interpolated, which is least sure for the lowest branches, and can make a real mode imaginary. At ζ = 0 the longitudinal modes have their shift for that direction. The moments make some equivalent directions unlike. Each line is only one of those, and its indices don't say which.", "A negative frequency is an imaginary one.", "Wavevectors q are in the reciprocal axes of the conventional cell.", "The values leave out spin–orbit coupling.", "The remaining notes are on the crystal's structure and ground state.", "In our tests on oxides, the gap in r²SCAN with a U missed measured ones by 0.5 eV on average, and was about as often too wide as too narrow.", "r²SCAN+U can choose the wrong magnetic order, or give one to a crystal that really has none.", "With a U, an order of the d orbitals can distort a crystal far more than it really does."], "caution": "Some of these results are doubtful; see the notes after them.", "structure": {"cell": {"a": 10.162, "b": 5.891, "c": 10.12, "beta": 108.84}, "sites": [["Ba", "4i", 0.1277, 0, 0.386], ["Ba", "4i", 0.2867, 0, 0.8457], ["Fe", "4i", 0.4003, 0, 0.2103], ["Te", "2a", 0, 0, 0], ["Te", "2d", 0, 0.5, 0.5], ["O", "4i", 0.1833, 0, 0.1348], ["O", "4i", 0.3867, 0, 0.6218], ["O", "8j", 0.0557, 0.2316, 0.893], ["O", "8j", 0.1158, 0.2713, 0.6197]], "relaxed_in": "r²SCAN+U (U = 2.5 eV on Fe)", "starting_structure": "a calculated one from the Alexandria database"}, "values": {"has_imaginary_modes": true, "most_imaginary_frequency_cm-1": -97, "most_imaginary_at": "q = (0, 0, 1/2)", "highest_frequency_cm-1": 734, "optical_frequencies_at_gamma_cm-1": [-89, -86, 26, 60, 74, 78, 83, 89, 94, 95, 101, 111, 111, 114, 117, 119, 129, 132, 143, 150, 157, 166, 199, 204, 222, 223, 232, 236, 236, 251, 290, 290, 310, 344, 350, 362, 367, 369, 370, 384, 386, 392, 399, 440, 459, 512, 553, 559, 568, 595, 602, 603, 636, 646, 670, 714, 720], "highest_longitudinal_frequency_at_gamma_cm-1": 730, "frequencies_at_zone_boundary_cm-1": {"q = (0, 0, 1/2)": [-97, -59, -46, 42, 44, 55, 58, 65, 80, 82, 93, 99, 100, 105, 108, 112, 117, 117, 120, 123, 133, 138, 150, 170, 179, 190, 197, 209, 229, 241, 247, 252, 273, 286, 292, 309, 346, 348, 365, 365, 381, 382, 384, 395, 401, 418, 463, 481, 513, 543, 560, 575, 592, 602, 604, 636, 670, 690, 714, 734], "q = (1/2, 1/2, 0)": [-80, 54, 67, 72, 72, 75, 78, 84, 85, 87, 90, 97, 102, 114, 118, 124, 125, 134, 134, 140, 152, 158, 164, 180, 201, 201, 208, 224, 226, 245, 251, 268, 270, 284, 292, 310, 349, 351, 364, 372, 384, 389, 392, 401, 403, 423, 443, 454, 555, 573, 573, 600, 614, 616, 640, 649, 665, 686, 700, 706], "q = (1, 0, 1/2)": [-79, 10, 28, 65, 67, 74, 77, 77, 84, 88, 92, 98, 102, 108, 116, 121, 124, 127, 134, 143, 155, 155, 170, 174, 174, 206, 211, 225, 226, 234, 253, 261, 263, 275, 286, 315, 348, 357, 363, 369, 384, 388, 390, 397, 401, 429, 443, 456, 508, 554, 586, 602, 606, 615, 643, 647, 664, 675, 706, 723], "q = (1, 0, 0)": [-62, -28, 36, 59, 69, 73, 75, 77, 82, 88, 94, 94, 94, 100, 105, 115, 119, 126, 138, 152, 159, 161, 176, 178, 186, 190, 212, 223, 223, 232, 240, 260, 275, 288, 289, 312, 349, 361, 363, 368, 371, 390, 392, 393, 412, 416, 442, 461, 506, 568, 574, 604, 607, 615, 636, 653, 663, 673, 709, 722], "q = (1/2, 1/2, 1/2)": [41, 55, 62, 73, 75, 77, 81, 82, 86, 86, 90, 92, 97, 111, 114, 116, 128, 131, 137, 142, 161, 163, 179, 179, 189, 198, 212, 226, 228, 230, 248, 268, 271, 278, 290, 310, 350, 355, 367, 373, 383, 389, 394, 397, 418, 423, 433, 458, 555, 569, 580, 598, 610, 617, 637, 654, 663, 687, 700, 707]}, "dispersion_cm-1": {"(ζ, 0, 0)": {"ζ = 0": [-89, -86, 0, 0, 0, 26, 60, 75, 78, 83, 93, 94, 95, 104, 111, 111, 114, 117, 125, 129, 143, 145, 157, 166, 175, 204, 215, 222, 223, 232, 236, 241, 251, 290, 290, 311, 350, 362, 363, 367, 369, 370, 386, 392, 399, 422, 449, 459, 512, 553, 559, 568, 602, 603, 611, 645, 670, 687, 714, 720], "ζ = 1/2*": [-79, -60, 36, 42, 46, 68, 75, 78, 81, 90, 90, 93, 98, 103, 105, 105, 112, 126, 126, 135, 152, 157, 165, 167, 184, 197, 216, 218, 226, 231, 242, 247, 263, 289, 292, 312, 349, 361, 364, 366, 368, 378, 390, 396, 403, 424, 444, 458, 508, 564, 568, 577, 604, 618, 624, 640, 668, 687, 710, 721], "ζ = 1": [-62, -28, 36, 59, 69, 73, 75, 77, 82, 88, 94, 94, 94, 100, 105, 115, 119, 126, 138, 152, 159, 161, 176, 178, 186, 190, 212, 223, 223, 232, 240, 260, 275, 288, 289, 312, 349, 361, 363, 368, 371, 390, 392, 393, 412, 416, 442, 461, 506, 568, 574, 604, 607, 615, 636, 653, 663, 673, 709, 722]}, "(0, ζ, 0)": {"ζ = 0": [-89, -64, 0, 0, 0, 26, 60, 74, 78, 83, 89, 94, 95, 101, 111, 113, 114, 119, 129, 130, 132, 143, 150, 166, 199, 204, 217, 222, 229, 235, 236, 236, 252, 290, 294, 310, 344, 362, 367, 369, 370, 372, 384, 392, 399, 433, 441, 459, 512, 559, 568, 586, 595, 602, 636, 645, 646, 670, 714, 720], "ζ = 1/2*": [-81, 61, 66, 69, 72, 76, 77, 83, 83, 91, 94, 96, 101, 112, 119, 124, 128, 136, 138, 146, 153, 155, 171, 174, 188, 202, 212, 227, 227, 245, 249, 270, 275, 278, 297, 308, 349, 351, 361, 378, 381, 389, 391, 399, 408, 427, 440, 451, 561, 568, 584, 591, 612, 627, 635, 640, 665, 694, 697, 704], "ζ = 1": [-62, -28, 36, 59, 69, 73, 75, 77, 82, 88, 94, 94, 94, 100, 105, 115, 119, 126, 138, 152, 159, 161, 176, 178, 186, 190, 212, 223, 223, 232, 240, 260, 275, 288, 289, 312, 349, 361, 363, 368, 371, 390, 392, 393, 412, 416, 442, 461, 506, 568, 574, 604, 607, 615, 636, 653, 663, 673, 709, 722]}, "(0, 0, ζ)": {"ζ = 0": [-89, -86, 0, 0, 0, 26, 60, 75, 78, 83, 94, 95, 100, 111, 111, 112, 114, 117, 119, 129, 132, 143, 157, 166, 170, 199, 204, 222, 223, 232, 236, 251, 280, 290, 294, 310, 347, 350, 362, 367, 369, 383, 386, 392, 399, 421, 459, 477, 512, 553, 559, 568, 595, 602, 603, 636, 670, 687, 714, 728], "ζ = 1/4*": [-97, -70, -35, 23, 42, 46, 57, 69, 73, 82, 92, 97, 101, 110, 111, 115, 116, 119, 119, 122, 135, 138, 161, 167, 169, 192, 201, 215, 227, 236, 245, 250, 282, 283, 293, 310, 347, 347, 365, 366, 374, 383, 385, 394, 400, 420, 461, 479, 512, 548, 560, 572, 594, 602, 603, 636, 670, 688, 714, 731], "ζ = 5/12*": [-97, -60, -45, 37, 48, 52, 61, 65, 77, 82, 91, 100, 101, 107, 109, 112, 117, 117, 120, 123, 134, 137, 152, 170, 177, 190, 198, 210, 229, 240, 247, 251, 275, 286, 292, 309, 346, 348, 365, 366, 380, 382, 384, 395, 401, 418, 462, 481, 513, 544, 560, 574, 592, 602, 604, 636, 670, 690, 714, 734], "ζ = 1/2": [-97, -59, -46, 42, 44, 55, 58, 65, 80, 82, 93, 99, 100, 105, 108, 112, 117, 117, 120, 123, 133, 138, 150, 170, 179, 190, 197, 209, 229, 241, 247, 252, 273, 286, 292, 309, 346, 348, 365, 365, 381, 382, 384, 395, 401, 418, 463, 481, 513, 543, 560, 575, 592, 602, 604, 636, 670, 690, 714, 734]}}, "density_of_states": {"bin_width_cm-1": 40, "percent_of_modes": [1, 10, 14, 10, 6, 7, 6, 4, 3, 10, 4, 3, 0, 2, 5, 5, 3, 4, 1], "percent_imaginary": 2.1}, "mean_frequency_cm-1": null, "zero_point_energy_meV_per_atom": null, "vibrational_entropy_J_per_K_mol_atoms": null, "isochoric_heat_capacity_J_per_K_mol_atoms": null}, "ground_state": {"method": "r²SCAN+U", "program": "our DFT code", "energy_above_hull_meV_per_atom": 37, "magnetic_order": "antiferromagnetic"}, "notes_on_the_results": {"notes": ["There are imaginary modes at 6 of the 8 wavevectors that were calculated. The lowest calculated mode is 97i cm⁻¹ at q = (0, 0, 1/2). It has 72% of its kinetic energy on O and 10% on Te. O moves furthest. So the crystal would distort at 0 K, unless zero-point motion prevents it. Heat can make such a structure stable, which harmonic phonons can't show.", "The sums over the modes don't count as values, since they need every mode to be real. With every imaginary mode, which is 2.1% of all, taken as a real one of the same size, the sums over the zone give a mean frequency of 294 cm⁻¹, a zero-point energy of 54.8 meV per atom, and at 298 K an entropy of 25.9 and a heat capacity of 20.4 J/(K·mol of atoms). The lowest gap in the spectrum runs from 297 to 308 cm⁻¹.", "The forces are those of its calculated antiferromagnetic order at 0 K.", "Its d or f orbitals are ordered, and how its modes split depends on which of their states the search found.", "The remaining notes are on the crystal's structure and ground state.", "The crystal's relaxation began in space group R-3m with 20 atoms in the primitive cell, and didn't keep that symmetry."]}, "run_times": {"this_property": ["Our DFT code, r²SCAN+U single point, 286 runs (spin-polarised): from 40 s (40 atoms, 48 k-points) to 3.8 min (80 atoms, 24 k-points) on 16 vCPUs, summing to 9.3 h.", "Our DFT code, PBEsol+U single point, 3 runs (40 atoms, spin-polarised): from 17 s (16 k-points) to 51 s (84 k-points) on 16 vCPUs (AMD EPYC), summing to 90 s.", "Our DFT code, PBEsol+U search for the lowest filling of the orbitals (40 atoms, 6 k-points, spin-polarised, light settings): 2.0 min on 4 vCPUs (AMD EPYC).", "Our DFT code, PBEsol+U relaxation (40 atoms, 16 k-points, spin-polarised, 8 steps): 53 s on 16 vCPUs (AMD EPYC).", "Our DFT code, PBEsol+U single point with band energies, 2 runs (40 atoms, 84 k-points, spin-polarised): 27 s (bands at 14 k-points) and 70 s (bands at 75 k-points) on 16 vCPUs (AMD EPYC).", "Our DFT code, PBEsol+U DFPT permittivity and Born charges with their ground state (40 atoms, 36 k-points, 96-point k-mesh for the field's response in a reduced basis, spin-polarised): 19 min on 32 vCPUs (AMD EPYC).", "phonopy, phonon spectrum and thermal properties from given force constants (20 atoms): 9 s on 4 vCPUs (AMD EPYC).", "phonopy, phonon density of states from given force constants (20 atoms): 4 s on 4 vCPUs (AMD EPYC).", "phonopy, phonon dispersion from given force constants (20 atoms): 2 s on 4 vCPUs (AMD EPYC).", "Together these used 160 vCPU-hours."]}}